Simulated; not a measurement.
{"material": "ZnO with Ca on 41.7% of the cation sites, stress-free", "series": ["ZnO with 20 X on cation sites, in a cell of 48 formula units, stress-free: the element X changes", "ZnO with n Ca on cation sites, in a cell of 48 formula units, stress-free: the number n changes"], "method": "Plane-wave PAW DFT in our DFT code, with static nuclei, in a neutral periodic cell of 48 formula units, Zn28Ca20O48. Structures were searched with the learned potential PET-MAD, which also proposed the steps, and relaxed on r²SCAN+rVV10's forces at the k-point (¼, ¼, ¼). Values in r²SCAN, PBEsol and LDA are each relaxed again in that functional, on its own lattice, and HSE06's are single points on the r²SCAN+rVV10 structures. Energies, gaps and charges are taken on four k-points that include Γ, after a search for lower electronic states, which also tries spin in the main method, and in the others if the gap is narrow. A gap is between the last filled and the first empty level there, a defect's included. The smooth cutoff is centred at 570 eV, or 510 eV in HSE06. The cell's size and c/a are free, and it keeps its hexagonal shape. The cations are in one fixed quasi-random arrangement. Coordinations are Hoppe's effective ones, with their weighted bond lengths. The dopants' and vacancies' sites aren't searched again in the reversed state, so it can differ in energy. Uniform reversal is a climbing elastic band on which the columns of atoms along c are held in step. The atoms are otherwise free. A barrier is its top over the starting state. That top wasn't tested for a second unstable direction, so a lower way may lie beside it. The polarisation is half the charge that a reversal moves along c, by Berry phases. Those phases, and the images' and the reversed state's energies, are at (¼, ¼, ¼). The steepest slope is the field along c at which the band's own path would run downhill throughout. Nothing is relaxed in a field, so it only estimates the intrinsic coercive field. Real films switch by nuclei and moving walls, at lower fields. The free path holds no atoms, and its barrier depends on the cell's size. It was searched with PET-MAD, on which its way between the saddles rests. The other methods have only the saddle that is highest in the main one.", "known_errors": ["The checks against measurements give mean differences, for r²SCAN+rVV10 unless another method is named. Our marks were set beforehand. A value's is in brackets, and changes between compositions or stresses have to be within 50% of their size, with 80% going the right way.", "The polarisation, against the remanent one of AlScN, AlBN, AlYN, AlGdN, GaScN and ZnMgO films: 7% off on 15 values (mark 10%); the changes are 37% off; 6 of 6 go the right way. This met our marks.", "The steepest slope of a uniform reversal's energy against its polarisation, in stress-free cells, against alloy films' coercive fields: 4.0 times as large on 9 values (mark 50%). This missed our marks. In clamped AlScN it's 6 times. Films switch by nuclei and moving walls.", "That slope's relative changes, against those of coercive fields: the changes are 39% off; 12 of 14 go the right way. This met our marks.", "Barriers have no measured values. Other dopants weren't checked, nor the effects of vacancies.", "VASP's r²SCAN+rVV10 differs by 1% on 6 barriers (of 228 meV per formula unit on average).", "In undoped crystals, on 24 barriers (of 409 meV per formula unit on average), the differences from the RPA are 3% for r²SCAN+rVV10, 4% for r²SCAN, 8% for PBEsol, 4% for LDA and 2% for HSE06.", "The free path is searched twice, the second time harder, and the lower sound one is kept. ", "Our DFT code warns that the Berry phases' mesh is coarse, but 2×2×4 k-points changed 7 polarisations by 0.2% at most.", "Another quasi-random arrangement of the dopants changed 12 uniform barriers by 4% on average, and 19 meV per formula unit at most."], "starting_state": {"r²SCAN+rVV10": {"a_A": 3.512, "c_A": 5.069, "c_over_a": 1.443, "mean_u": 0.4182, "least_and_most_buckling_of_a_column_A": [0.13, 0.59], "volume_per_cation_site_A3": 27.07, "by_element": {"Zn": {"coordination": 3.9, "bond_A": 1.992, "bader_charge_e": 1.26}, "Ca": {"coordination": 4.2, "bond_A": 2.234, "bader_charge_e": 1.53}, "O": {"coordination": 3.7, "bond_A": 2.06, "bader_charge_e": -1.37}}}, "gap_eV": {"r²SCAN+rVV10": 2.23, "HSE06": 3.44}}, "uniform_reversal": {"by the layered hexagonal structure": {"motion": "Each buckled layer flattens, and buckles the other way.", "barrier_meV_per_formula_unit": {"r²SCAN+rVV10": 26.8, "r²SCAN": 33.3, "PBEsol": 32.8, "LDA": 27.9, "HSE06": 40.2}, "polarisation_uC_per_cm2": {"r²SCAN+rVV10": 53.1, "r²SCAN": 55.9, "PBEsol": 59.9, "LDA": 57.4}, "steepest_slope_as_a_field_there_and_back_MV_per_cm": {"r²SCAN+rVV10": [4.5, 7.9], "r²SCAN": [5.5, 7.9], "PBEsol": [5.3, 7.6], "LDA": [4.8, 8.2]}, "reversed_state's_energy_meV_per_formula_unit": {"r²SCAN+rVV10": -7.0, "r²SCAN": -6.6, "PBEsol": -6.3, "LDA": -7.6}, "r²SCAN+rVV10": {"anions'_mean_travel_against_the_cations_A": 0.861, "effective_charge_of_an_anion_over_that_travel_e": -2.08, "images": {"charge_switched_uC_per_cm2": [0.0, 3.6, 7.9, 15.6, 26.7, 40.7, 55.1, 72.4, 84.8, 93.3, 98.9, 102.6, 106.1], "energy_meV_per_formula_unit": [0.0, 1.9, 4.8, 10.6, 18.1, 24.6, 26.9, 22.9, 14.7, 6.2, -0.7, -5.5, -7.0], "largest_force_left_eV_per_A": 0.04}}, "top": {"r²SCAN+rVV10": {"a_A": 3.636, "c_A": 4.618, "c_over_a": 1.27, "mean_u": 0.5054, "least_and_most_buckling_of_a_column_A": [-0.05, 0.0], "volume_per_cation_site_A3": 26.43, "by_element": {"Zn": {"coordination": 4.1, "bond_A": 2.035, "bader_charge_e": 1.27}, "Ca": {"coordination": 4.8, "bond_A": 2.255, "bader_charge_e": 1.52}, "O": {"coordination": 4.1, "bond_A": 2.109, "bader_charge_e": -1.37}}}, "gap_eV": {"r²SCAN+rVV10": 2.14, "HSE06": 3.31}}}}, "lowest_free_path_found": {"search": "PET-MAD relaxed 10 paths, towards 1 reversed state. The one that was kept, by its r²SCAN+rVV10 top, began as the route by the layered hexagonal structure, taken as a moving front. It has 7 high summits in PET-MAD, of which r²SCAN+rVV10 refined 1.", "barrier_meV_per_formula_unit": {"r²SCAN+rVV10": 15.9, "r²SCAN": 19.3, "PBEsol": 20.9, "LDA": 18.7, "HSE06": 24.5}, "r²SCAN+rVV10": {"barrier_eV_per_cell": 0.76, "barrier_over_the_lowest_uniform_one": 0.59, "columns_at_the_top": {"under a fifth of the way": 2, "on their way": 22, "over four fifths of the way": 0}}, "top": {"r²SCAN+rVV10": {"a_A": 3.61, "c_A": 4.734, "c_over_a": 1.311, "mean_u": 0.4966, "least_and_most_buckling_of_a_column_A": [-0.32, 0.34], "volume_per_cation_site_A3": 26.71, "by_element": {"Zn": {"coordination": 3.9, "bond_A": 2.014, "bader_charge_e": 1.26}, "Ca": {"coordination": 4.8, "bond_A": 2.262, "bader_charge_e": 1.53}, "O": {"coordination": 3.9, "bond_A": 2.088, "bader_charge_e": -1.37}}}, "gap_eV": {"r²SCAN+rVV10": 2.17, "HSE06": 3.37}}}, "changes": {"from": "ZnO, stress-free", "the barrier to uniform reversal by the layered hexagonal structure, in meV per formula unit": {"r²SCAN+rVV10": -80.8, "r²SCAN": -85.5, "PBEsol": -88.9, "LDA": -96.5, "HSE06": -91.0, "methods_agree_on_the_sign": "yes"}, "the barrier on the lowest free path found, in meV per formula unit": {"r²SCAN+rVV10": -51.0, "r²SCAN": -42.6, "PBEsol": -38.9, "LDA": -48.5, "HSE06": -31.2, "methods_agree_on_the_sign": "yes"}, "the polarisation that reverses by the layered hexagonal structure, in μC/cm²": {"r²SCAN+rVV10": -32.3, "r²SCAN": -29.0, "PBEsol": -25.7, "LDA": -30.9, "methods_agree_on_the_sign": "yes"}}, "r²SCAN+rVV10_structure_at_the_top_by_the_layered_hexagonal_structure": {"cell_A": [[10.907, 0.0, 0.0], [0.0, 12.594, 0.0], [0.0, 0.0, 9.235]], "fractional_positions": {"Zn": "0.9971 0.0114 0.9706; 0.1614 0.2436 0.9724; 0.9906 0.0029 0.4837; 0.1618 0.2480 0.4844; 0.9944 0.1699 0.7212; 0.1546 0.4109 0.7209; 0.9938 0.6635 0.2243; 0.1249 0.9111 0.2325; 0.9897 0.4965 0.4830; 0.9879 0.6619 0.7253; 0.1599 0.9292 0.7239; 0.3437 0.1796 0.2314; 0.4999 0.4169 0.2329; 0.5106 0.2516 0.4839; 0.5034 0.7471 0.9667; 0.5143 0.9204 0.2281; 0.5101 0.9157 0.7308; 0.8349 0.2481 0.9757; 0.6795 0.9971 0.4929; 0.8357 0.2474 0.4840; 0.6784 0.1633 0.7243; 0.8338 0.4111 0.7200; 0.6676 0.4999 0.9755; 0.8334 0.9040 0.2346; 0.6748 0.4983 0.4823; 0.8345 0.7462 0.4850; 0.6752 0.6644 0.7226; 0.8437 0.9159 0.7213", "Ca": "0.0045 0.1579 0.2327; 0.1609 0.4074 0.2331; 0.9901 0.4894 0.9664; 0.1530 0.7659 0.9743; 0.1445 0.7577 0.4787; 0.3352 0.0008 0.9892; 0.5113 0.2520 0.9840; 0.3384 0.0102 0.4658; 0.3305 0.1718 0.7273; 0.5166 0.4175 0.7265; 0.3308 0.4957 0.9764; 0.3315 0.6751 0.2256; 0.3310 0.4903 0.4793; 0.5121 0.7577 0.4869; 0.3273 0.6741 0.7269; 0.6813 0.9936 0.9705; 0.6676 0.1562 0.2433; 0.8229 0.4146 0.2352; 0.8300 0.7492 0.9680; 0.6661 0.6668 0.2294", "O": "0.9738 0.9897 0.2410; 0.1817 0.2354 0.2443; 0.9975 0.1640 0.4882; 0.1442 0.4089 0.4810; 0.0042 0.0058 0.7203; 0.1481 0.2539 0.7190; 0.9972 0.1699 0.9710; 0.1600 0.3969 0.9804; 0.9940 0.5129 0.2333; 0.1419 0.7517 0.2282; 0.9814 0.6535 0.5015; 0.1531 0.9343 0.4448; 0.9958 0.4931 0.7226; 0.1478 0.7723 0.7270; 0.9980 0.6601 0.9553; 0.1494 0.9393 0.0170; 0.3855 0.0242 0.2283; 0.4984 0.2603 0.2384; 0.3388 0.1905 0.4843; 0.5195 0.4116 0.4836; 0.3230 0.9893 0.7307; 0.5215 0.2405 0.7305; 0.3229 0.1790 0.9784; 0.5134 0.4251 0.9765; 0.3408 0.4946 0.2323; 0.5014 0.7702 0.2311; 0.3282 0.6719 0.4830; 0.5181 0.9309 0.5110; 0.3171 0.4902 0.7296; 0.5180 0.7467 0.7300; 0.3374 0.6784 0.9800; 0.5067 0.9027 0.9533; 0.6785 0.9775 0.2410; 0.8366 0.2459 0.2448; 0.6717 0.1622 0.4882; 0.8315 0.4115 0.4863; 0.6835 0.0026 0.7274; 0.8348 0.2501 0.7195; 0.6869 0.1661 0.9845; 0.8127 0.4038 0.9741; 0.6491 0.4963 0.2372; 0.8467 0.7506 0.2358; 0.6822 0.6577 0.4808; 0.8377 0.9097 0.4978; 0.6908 0.5089 0.7254; 0.8297 0.7517 0.7232; 0.6542 0.6566 0.9773; 0.8599 0.9188 0.9650"}}, "run_times": ["one route's r²SCAN+rVV10 relaxations and elastic bands in our DFT code, with starts and steps from PET-MAD (96 atoms): 793 s on 8 vCPUs (AMD EPYC 9755).", "a search for paths with PET-MAD, and its r²SCAN+rVV10 saddles in our DFT code, 2 runs (96 atoms): 1,944 to 3,890 s each on 16 vCPUs (Intel Xeon 6975P-C).", "r²SCAN+rVV10 single points in our DFT code, with a search for lower electronic states and Bader charges (96 atoms): 711 s on 8 vCPUs (AMD EPYC 9755).", "the phases, bands and saddle relaxed again in r²SCAN, in our DFT code, with steps from PET-MAD (96 atoms): 749 s on 8 vCPUs (AMD EPYC 9755).", "r²SCAN single points in our DFT code, with a search for lower electronic states (96 atoms): 209 s on 8 vCPUs (AMD EPYC 9755).", "the phases, bands and saddle relaxed again in PBEsol, in our DFT code, with steps from PET-MAD (96 atoms): 804 s on 8 vCPUs (AMD EPYC 9755).", "PBEsol single points in our DFT code, with a search for lower electronic states (96 atoms): 142 s on 8 vCPUs (AMD EPYC 9755).", "the phases, bands and saddle relaxed again in LDA, in our DFT code, with steps from PET-MAD (96 atoms): 624 s on 8 vCPUs (AMD EPYC 9755).", "LDA single points in our DFT code, with a search for lower electronic states (96 atoms): 140 s on 8 vCPUs (AMD EPYC 9755).", "HSE06 single points in our DFT code, with a search for lower electronic states (96 atoms): 41 s on one H100.", "r²SCAN+rVV10 single points in our DFT code, with a search for lower electronic states and Berry phases (96 atoms): 244 s on 8 vCPUs (AMD EPYC 9755).", "r²SCAN single points in our DFT code, with a search for lower electronic states and Berry phases (96 atoms): 268 s on 8 vCPUs (AMD EPYC 9755).", "PBEsol single points in our DFT code, with a search for lower electronic states and Berry phases (96 atoms): 162 s on 8 vCPUs (AMD EPYC 9755).", "LDA single points in our DFT code, with a search for lower electronic states and Berry phases (96 atoms): 189 s on 8 vCPUs (AMD EPYC 9755)."]}